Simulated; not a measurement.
{"series": "Fe adatoms at steps of Au", "what_changes": "the step", "about": "These values are gathered from the members' own records, and the series may have further members that aren't given here. A pair of members is compared in the methods that have both. The methods disagree on it if two put it in opposite orders, each by more than any stated margin, and it's otherwise too close to tell if one is within that margin. Signs are counted likewise. A percentage is null where the mean size is within the margin. Agreement between methods doesn't show that they're right.", "quantities": [{"quantity": "barrier for hopping along the step's foot, in eV", "methods_and_checks": ["Plane-wave PAW in the DFT code. Sites and paths were searched on a learned potential that was corrected to each member's first method, and were converged in every semilocal one, while any hybrid's values are single points. The steps lie only four to six rows apart, and wider terraces weren't tried. That, the slab's thinness and its k-mesh can each move a small value by a large part of itself. A barrier for hopping is the highest saddle on the lowest route that was found from the adatom's lowest site to a copy of it, less that site's energy. Against 5 measured barriers along steps, r²SCAN+rVV10's median error is 35% (0.27 eV), and against 10 measured Ehrlich–Schwoebel barriers it is 0.15 eV (120% of their mean size), with 0.68 eV the worst. PBEsol's are 39% and 136%, and RPBE's 30% and 98%. Always guessing the median measured value would err by 18% and 0.05 eV (44%), so both miss our marks. It was noticed afterwards that one measured descent probably counts from a trap at the step's brink. Counted so, r²SCAN+rVV10's median error falls to 0.10 eV (85%), which still misses. Real steps have kinks, at which descent can be easier."], "members": [{"member": "a B step (with a triangular microfacet) of Au(111)", "r²SCAN+rVV10": 0.415, "PBEsol": 0.418, "RPBE": 0.329}, {"member": "a close-packed step of Au(100)", "r²SCAN+rVV10": 0.536, "PBEsol": 0.66, "RPBE": 0.481}, {"member": "an A step (with a square microfacet) of Au(111)", "note": "Its own record lists a doubt, and the adatom is only metastable on the surface.", "r²SCAN+rVV10": 0.556, "PBEsol": 0.673, "RPBE": 0.536}], "agreement": {"margin": 0.02, "all methods": {"on_each_member's_sign": {"agree": 3, "disagree": 0}, "on_each_pair's_order": {"agree": 2, "disagree": 0, "too_close_to_tell": 1}}, "PBEsol against r²SCAN+rVV10": {"on_each_member's_sign": {"agree": 3, "disagree": 0}, "on_each_pair's_order": {"agree": 2, "disagree": 0, "too_close_to_tell": 1}, "mean_difference": 0.0813, "mean_absolute_difference_as_percent_of_the_mean_size": 16.2, "mean_absolute_difference_in_changes_between_members_as_percent_of_their_mean_size": 85.8}, "RPBE against r²SCAN+rVV10": {"on_each_member's_sign": {"agree": 3, "disagree": 0}, "on_each_pair's_order": {"agree": 2, "disagree": 0, "too_close_to_tell": 1}, "mean_difference": -0.0537, "mean_absolute_difference_as_percent_of_the_mean_size": 10.7, "mean_absolute_difference_in_changes_between_members_as_percent_of_their_mean_size": 46.8}}}, {"quantity": "Ehrlich–Schwoebel barrier, by a hop, in eV", "methods_and_checks": ["Plane-wave PAW in the DFT code. Sites and paths were searched on a learned potential that was corrected to each member's first method, and were converged in every semilocal one, while any hybrid's values are single points. The steps lie only four to six rows apart, and wider terraces weren't tried. That, the slab's thinness and its k-mesh can each move a small value by a large part of itself. An Ehrlich–Schwoebel barrier is the descent's saddle less that of the terrace's hop. Against 5 measured barriers along steps, r²SCAN+rVV10's median error is 35% (0.27 eV), and against 10 measured Ehrlich–Schwoebel barriers it is 0.15 eV (120% of their mean size), with 0.68 eV the worst. PBEsol's are 39% and 136%, and RPBE's 30% and 98%. Always guessing the median measured value would err by 18% and 0.05 eV (44%), so both miss our marks. It was noticed afterwards that one measured descent probably counts from a trap at the step's brink. Counted so, r²SCAN+rVV10's median error falls to 0.10 eV (85%), which still misses. Real steps have kinks, at which descent can be easier."], "members": [{"member": "a B step (with a triangular microfacet) of Au(111)", "r²SCAN+rVV10": 0.351, "PBEsol": 0.423, "RPBE": 0.327}, {"member": "a close-packed step of Au(100)", "r²SCAN+rVV10": 0.243, "PBEsol": 0.276, "RPBE": 0.166}, {"member": "an A step (with a square microfacet) of Au(111)", "note": "Its own record lists a doubt, and the adatom is only metastable on the surface.", "r²SCAN+rVV10": 0.328, "PBEsol": 0.408, "RPBE": 0.29}], "agreement": {"margin": 0.02, "all methods": {"on_each_member's_sign": {"agree": 3, "disagree": 0}, "on_each_pair's_order": {"agree": 2, "disagree": 0, "too_close_to_tell": 1}}, "PBEsol against r²SCAN+rVV10": {"on_each_member's_sign": {"agree": 3, "disagree": 0}, "on_each_pair's_order": {"agree": 2, "disagree": 0, "too_close_to_tell": 1}, "mean_difference": 0.0617, "mean_absolute_difference_as_percent_of_the_mean_size": 20.1, "mean_absolute_difference_in_changes_between_members_as_percent_of_their_mean_size": 43.5}, "RPBE against r²SCAN+rVV10": {"on_each_member's_sign": {"agree": 3, "disagree": 0}, "on_each_pair's_order": {"agree": 3, "disagree": 0}, "mean_difference": -0.0463, "mean_absolute_difference_as_percent_of_the_mean_size": 15.1, "mean_absolute_difference_in_changes_between_members_as_percent_of_their_mean_size": 49.1}}}, {"quantity": "Ehrlich–Schwoebel barrier, by exchange, in eV", "methods_and_checks": ["Plane-wave PAW in the DFT code. Sites and paths were searched on a learned potential that was corrected to each member's first method, and were converged in every semilocal one, while any hybrid's values are single points. The steps lie only four to six rows apart, and wider terraces weren't tried. That, the slab's thinness and its k-mesh can each move a small value by a large part of itself. An Ehrlich–Schwoebel barrier is the descent's saddle less that of the terrace's hop. Against 5 measured barriers along steps, r²SCAN+rVV10's median error is 35% (0.27 eV), and against 10 measured Ehrlich–Schwoebel barriers it is 0.15 eV (120% of their mean size), with 0.68 eV the worst. PBEsol's are 39% and 136%, and RPBE's 30% and 98%. Always guessing the median measured value would err by 18% and 0.05 eV (44%), so both miss our marks. It was noticed afterwards that one measured descent probably counts from a trap at the step's brink. Counted so, r²SCAN+rVV10's median error falls to 0.10 eV (85%), which still misses. Real steps have kinks, at which descent can be easier."], "members": [{"member": "a B step (with a triangular microfacet) of Au(111)", "r²SCAN+rVV10": -0.076, "PBEsol": -0.083, "RPBE": -0.099}, {"member": "a close-packed step of Au(100)", "r²SCAN+rVV10": -0.625, "PBEsol": -0.746, "RPBE": -0.745}, {"member": "an A step (with a square microfacet) of Au(111)", "note": "Its own record lists a doubt, and the adatom is only metastable on the surface.", "r²SCAN+rVV10": -0.121, "PBEsol": -0.128, "RPBE": -0.163}], "agreement": {"margin": 0.02, "all methods": {"on_each_member's_sign": {"agree": 3, "disagree": 0}, "on_each_pair's_order": {"agree": 3, "disagree": 0}}, "PBEsol against r²SCAN+rVV10": {"on_each_member's_sign": {"agree": 3, "disagree": 0}, "on_each_pair's_order": {"agree": 3, "disagree": 0}, "mean_difference": -0.045, "mean_absolute_difference_as_percent_of_the_mean_size": 16.4, "mean_absolute_difference_in_changes_between_members_as_percent_of_their_mean_size": 20.8}, "RPBE against r²SCAN+rVV10": {"on_each_member's_sign": {"agree": 3, "disagree": 0}, "on_each_pair's_order": {"agree": 3, "disagree": 0}, "mean_difference": -0.0617, "mean_absolute_difference_as_percent_of_the_mean_size": 22.5, "mean_absolute_difference_in_changes_between_members_as_percent_of_their_mean_size": 17.7}}}, {"quantity": "energy at the step's foot, from the terrace, in eV", "methods_and_checks": ["Plane-wave PAW in the DFT code. Sites and paths were searched on a learned potential that was corrected to each member's first method, and were converged in every semilocal one, while any hybrid's values are single points. The steps lie only four to six rows apart, and wider terraces weren't tried. That, the slab's thinness and its k-mesh can each move a small value by a large part of itself. It is negative where the step's foot binds the adatom more strongly than the terrace does. It wasn't checked against measurements."], "members": [{"member": "a B step (with a triangular microfacet) of Au(111)", "r²SCAN+rVV10": -0.889, "PBEsol": -0.885, "RPBE": -0.704}, {"member": "a close-packed step of Au(100)", "r²SCAN+rVV10": -0.17, "PBEsol": -0.161, "RPBE": -0.069}, {"member": "an A step (with a square microfacet) of Au(111)", "note": "Its own record lists a doubt, and the adatom is only metastable on the surface.", "r²SCAN+rVV10": -0.855, "PBEsol": -0.958, "RPBE": -0.7}], "agreement": {"margin": 0.02, "all methods": {"on_each_member's_sign": {"agree": 3, "disagree": 0}, "on_each_pair's_order": {"agree": 2, "disagree": 1}}, "PBEsol against r²SCAN+rVV10": {"on_each_member's_sign": {"agree": 3, "disagree": 0}, "on_each_pair's_order": {"agree": 2, "disagree": 1}, "mean_difference": -0.03, "mean_absolute_difference_as_percent_of_the_mean_size": 6.1, "mean_absolute_difference_in_changes_between_members_as_percent_of_their_mean_size": 15.6}, "RPBE against r²SCAN+rVV10": {"on_each_member's_sign": {"agree": 3, "disagree": 0}, "on_each_pair's_order": {"agree": 2, "disagree": 0, "too_close_to_tell": 1}, "mean_difference": 0.147, "mean_absolute_difference_as_percent_of_the_mean_size": 23.0, "mean_absolute_difference_in_changes_between_members_as_percent_of_their_mean_size": 11.7}}}, {"quantity": "adsorption energy at the step's foot, in eV", "methods_and_checks": ["Plane-wave PAW in the DFT code. Sites and paths were searched on a learned potential that was corrected to each member's first method, and were converged in every semilocal one, while any hybrid's values are single points. The steps lie only four to six rows apart, and wider terraces weren't tried. That, the slab's thinness and its k-mesh can each move a small value by a large part of itself. An adsorption energy is from the clean slab and the free atom, and is negative where the atom binds. Against 26 measured adsorption energies of metal atoms, nearly all on metals, r²SCAN+rVV10's median error is 26% (0.53 eV; always guessing the measured median gives 15%), and it binds too strongly in 21. That misses our mark of 10%."], "members": [{"member": "a B step (with a triangular microfacet) of Au(111)", "r²SCAN+rVV10": -3.995, "PBEsol": -4.269, "RPBE": -3.112}, {"member": "a close-packed step of Au(100)", "r²SCAN+rVV10": -3.893, "PBEsol": -4.244, "RPBE": -3.065}, {"member": "an A step (with a square microfacet) of Au(111)", "note": "Its own record lists a doubt, and the adatom is only metastable on the surface.", "r²SCAN+rVV10": -3.927, "PBEsol": -4.262, "RPBE": -3.116}], "agreement": {"margin": 0.02, "all methods": {"on_each_member's_sign": {"agree": 3, "disagree": 0}, "on_each_pair's_order": {"agree": 1, "disagree": 0, "too_close_to_tell": 2}}, "PBEsol against r²SCAN+rVV10": {"on_each_member's_sign": {"agree": 3, "disagree": 0}, "on_each_pair's_order": {"agree": 1, "disagree": 0, "too_close_to_tell": 2}, "mean_difference": -0.32, "mean_absolute_difference_as_percent_of_the_mean_size": 8.1, "mean_absolute_difference_in_changes_between_members_as_percent_of_their_mean_size": 75.5}, "RPBE against r²SCAN+rVV10": {"on_each_member's_sign": {"agree": 3, "disagree": 0}, "on_each_pair's_order": {"agree": 2, "disagree": 0, "too_close_to_tell": 1}, "mean_difference": 0.841, "mean_absolute_difference_as_percent_of_the_mean_size": 21.3, "mean_absolute_difference_in_changes_between_members_as_percent_of_their_mean_size": 70.6}}}]}